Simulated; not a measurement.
{"formula": "Cs2ZrAg2Po4", "space_group": "C222", "property": "refractive index and optical absorption", "method": {"name": "r²SCAN+rVV10 by independent particles, moved to HSE06's gap, without excitons, local fields, phonons or spin–orbit coupling", "program": "dft", "known_error": "In our tests on 54 crystals with direct gaps over 1.2 eV, it missed the refractive index measured below the gap by 3% on average, while Abbe numbers were about a quarter too high, and absorption near the edge was often only half the measured."}, "notes": ["If p, d or f levels of Po form a band edge, spin–orbit coupling mixes them, which can brighten a weak or forbidden transition, though not one that parity forbids, and can shrink the spread between polarisations.", "The onsets share the error of HSE06's gap. We have no test against measurement on compounds of Po or At, and in our tests on 56 of Tl, Pb or Bi, HSE06 without spin–orbit coupling missed the measured gap by 0.5 eV on average, and was usually too wide.", "Coordinates of k are in the reciprocal axes of the conventional cell.", "The remaining notes are on the crystal's structure and ground state.", "Nearly all the compounds of Po from which the hull is built are copies of like elements' compounds, so a missing competing phase is likelier than usual.", "Without spin–orbit coupling, the gap in r²SCAN+rVV10 of a compound of Pb, Bi or Po can be far wider than the real one, as it is in PbTe and Bi₂Te₃.", "With spin–orbit coupling a gap in r²SCAN+rVV10 is usually too narrow, so it needn't be nearer the real one than the gap without."], "caution": "Some of these results are doubtful; see the notes after them.", "structure": {"cell": {"a": 6.678, "b": 15.437, "c": 6.672}, "sites": [["Cs", "4k", 0.25, 0.25, 0.742], ["Zr", "2a", 0, 0, 0], ["Ag", "2b", 0, 0.5, 0], ["Ag", "2d", 0, 0, 0.5], ["Po", "8l", 0.2449, 0.1082, 0.2437]], "relaxed_in": "r²SCAN+rVV10", "starting_structure": "a calculated one, made by putting other elements into a structure from the Materials Project or the Crystallography Open Database, with its cell estimated from like compounds, by learned potentials and a fit to DFT's volumes"}, "values": {"refractive_index_at_long_wavelengths": 2.66, "electronic_permittivity": 7.06, "refractive_index_at_589_nm": 3.15, "refractive_index_at_589_nm_by_polarisation": {"along a": 3.16, "along b": 3.22, "along c": 3.09}, "birefringence_at_long_wavelengths": 0.021, "birefringence_at_589_nm": 0.135, "abbe_number": null, "onset_of_direct_absorption_at_1_per_μm_eV": 2.19, "onset_above_band_gap_eV": 0.51, "onset_of_direct_absorption_at_10_per_μm_eV": 2.49, "direct_absorption_at_589_nm_per_μm": 0.73, "efficiency_of_an_ideal_solar_cell_0.5_μm_thick_by_direct_absorption_percent": 16.0}, "ground_state": {"method": "r²SCAN+rVV10", "program": "dft", "energy_above_hull_meV_per_atom": 0, "magnetic_order": "none"}, "notes_on_the_results": {"notes": ["Every transition is moved up by 0.37 eV, which makes the least direct gap 1.91 eV, as in HSE06. The band gap in HSE06 is 1.68 eV, and without phonons nothing is absorbed between the two.", "The transition across r²SCAN+rVV10's least direct gap, at the zone-boundary point k = (0, 0, 0.5), is weak: its Kane energy 2|p|²/m is 0.28 eV, as a mean over polarisations (0.85 along a, 0.00 along b and 0.00 along c). The first transition at that point whose mean Kane energy is 1 eV or more lies 1.30 eV higher.", "Some polarisation reaches 1 per μm at 1.96 eV, and at 2.40 eV all of them do, a spread of 0.45 eV. By axis, it is first reached at 1.96 eV along a, 2.23 eV along b and 2.40 eV along c.", "Up to 9 eV, the mean ε₂, smoothed by 0.1 eV, has peaks of 11 at 3.1 eV, 9.1 at 4.0 eV and 6.8 at 5.4 eV.", "Light of 589 nm lies above the direct gap, so the index there is the real part of a complex one, which we haven't tested and which can change fast with the wavelength. The mean index rises by 0.6016 from 656 to 486 nm, for an Abbe number of 3.6, which doesn't count, since the crystal absorbs at or near those wavelengths.", "Sunlight (AM1.5G) offers 23.0 mA/cm² above the band gap of 1.68 eV, of which a film 500 nm thick on a mirror, with no reflection at its front, absorbs 12.7 by direct transitions. With only the radiative loss of a perfect absorber with that gap, a film's efficiency would be 16.0%.", "Spin–orbit coupling, which is left out, narrows the least direct gap by 0.16 eV, and may move the onsets by as much. The absorption at 589 nm could then be much stronger."]}, "run_times": {"this_property": ["HSE06 single point with band energies (9 atoms, 48 k-points, bands at 4 k-points): 2.2 min on 16 vCPUs (Intel Xeon).", "r²SCAN+rVV10 single point with independent-particle optics, 2 runs (9 atoms, 75 k-points): 38 s (1 k-point for the optics, 25 empty bands) and 5.9 min (64 empty bands, k·p interpolation between the k-points) on 4 vCPUs (AMD EPYC).", "Together these used 62 vCPU-minutes."]}}